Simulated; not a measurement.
{"formula": "In2NpO6", "space_group": "P4_2/mnm", "property": "Mössbauer parameters", "of": {"nucleus": "237Np"}, "method": {"name": "r²SCAN", "program": "dft", "known_error": "In our tests its isomer shifts missed 6 measured ones by 6 mm/s on average, of a range of 92."}, "notes": ["The parameters are for atoms at rest. They are calculated with harder PAW data than usual. Velocities are for the γ ray of 59.54 keV. They are calculated without the U, on the structure and in the magnetic order that r²SCAN+U gave. The coupling is eQVzz, for the ground level's tabulated quadrupole moment Q of +3886 mb (Stone, IAEA, INDC(NDS)-0833, 2021).", "The isomer shift is against NpAl₂, from the density at the nucleus by a straight line that is fitted to the measured shifts of 6 sites. So few sites, of which only one is in a metal, make the known error itself unsure. The one of Np(VI) was missed by 16 mm/s when it was left out of the fit. We haven't compared this nucleus's calculated couplings with measured ones.", "Spin–orbit coupling is left out, which can move the gradients at and beside In and Np. In our tests it moved some heavy elements' by next to nothing, and Bi's in Bi₂Se₃ by over half.", "The gradients are those of the magnetic state, whose order, uneven filling of the orbitals or slight distortion can give a site a gradient or an asymmetry that the structure's symmetry forbids.", "The line was fitted to shifts from −57 to +35 mm/s, so one outside that range may be further off.", "The remaining notes are on the crystal's structure and ground state.", "The ground state's moments on neptunium are the spins alone, without the orbital moments that spin–orbit coupling brings. The real moments on neptunium, and their order, may be quite different, or they may vanish.", "With spin–orbit coupling a gap in r²SCAN+U is usually too narrow, so it needn't be nearer the real one than the gap without.", "r²SCAN+U can choose the wrong magnetic order, or give one to a crystal that really has none."], "caution": "The crystal's structure or ground state is in some doubt; see the notes after the results.", "values": {"sites": {"Np": {"isomer_shift_mm_per_s": -61, "quadrupole_coupling_mm_per_s": null}}}, "structure": {"cell": {"a": 4.934, "c": 9.898}, "sites": [["In", "4e", 0, 0, 0.3342], ["Np", "2a", 0, 0, 0], ["O", "4f", 0.297, 0.297, 0], ["O", "8j", 0.307, 0.307, 0.3401]], "relaxed_in": "r²SCAN+U (U = 1 eV on Np)", "starting_structure": "a calculated one from the Alexandria database"}, "ground_state": {"method": "r²SCAN+U", "program": "dft", "energy_above_hull_meV_per_atom": 7, "magnetic_order": "antiferromagnetic"}, "notes_on_the_results": {"notes": ["At Np the calculation gives a quadrupole coupling eQVzz of +63.69 mm/s, from Vzz = +32.5 at right angles to c and η = 0.02, with Vzz in 10²¹ V/m².", "No quadrupole coupling is given as a value, since the f shell may be partly filled, and this calculation can't be relied on for which of its orbitals are filled.", "No hyperfine field is given, since at Np it usually comes mostly from the 5f electrons' orbital moment, which needs spin–orbit coupling.", "The remaining notes are on the crystal's structure and ground state.", "The electrons with a U may settle in several states, and this is the lowest that a search found in this cell.", "The ground state's band edges weren't searched for again with spin–orbit coupling, so its gap with that may be too wide."]}, "run_times": {"this_property": ["r²SCAN single point, 2 runs (36 atoms, spin-polarised): 68 s (24 k-points) and 2.2 min (90 k-points) on 16 vCPUs (Intel Xeon).", "r²SCAN single point with electric field gradients (36 atoms, 90 k-points, spin-polarised, 800 eV cutoff): 7.1 min on 16 vCPUs (Intel Xeon).", "Together these used 2.8 vCPU-hours."]}}